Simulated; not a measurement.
{"material": "amorphous SiO₂/largely crystalline HfO₂ with an oxide layer of In, at 10.9×10¹⁴ cations/cm²", "family": "thinner and thicker dipole layers between amorphous silica and largely crystalline hafnia", "design": {"dopant": "In", "codopant": null, "share": 50, "cations": 12}, "added_cations_1e14_per_cm2": {"In": 10.88}, "method": "Learned potentials made this structure. NEP89 quenched the two films, and PET-MAD relaxed them, and then, with every mass set to 25 u, melted the middle of the stack at 5000 K, held it at 3200 K for 4.5 ps, cooled it to 1400 K in 9 ps and then to 100 K, and relaxed it. r²SCAN at 500 eV (PAW, Γ point, dipole correction) then relaxed it for up to 12 steps, towards 0.12 eV/Å. Atoms tagged 0 stayed where the potentials put them, and those tagged 2 moved as one body. The undoped stacks' and crystalline oxides' values were calculated beforehand in the DFT code, with the same PAW files. A threshold shift is the vacuum step of a blank, which is the same stack with a layer of HfO₂, less this stack's. The blank's layer has as many cations as this one. What HSE06 adds to the blank is taken from a blank with eight. No cell was tested for whether bonds still join the silica to the hafnia.", "check_against_measurements": "At this dose the method failed its check. With La, Al and Y, mean shifts from the blank were 0.37 V off, where predicting no shift gives 0.29, though the three came out in the measured order. From the stack with no layer, which wasn't the check's zero, they were 0.20 V off. The measured values were interpolated or scaled from other doses, and the other elements and quantities are unchecked at this one. No measured shift was compared for In.", "limits": "There is no silicon channel, gate metal or fixed charge, and the layer was put at the interface by hand. The potentials have no explicit long-range electrostatics. PET-MAD's energies favour large dipoles more than r²SCAN's do, so it probably exaggerates differences between layers. The slab's free faces can set its gap. The melt's height is fixed by an assumed volume for each oxide, which the added thickness mostly repeats.", "note": "This is one small glass. Its step scatters from glass to glass by 0.6 to 1.2 V, depending on the layer, so only the mean of many is a prediction. A state's shares are as the DFT code divides it among the atoms, and another division would give other shares.", "zero_of_the_shifts": "The blank only adds HfO₂ to HfO₂, which should shift nothing, yet its vacuum step lies 0.41 ± 0.05 V from that of the stack with no layer, for an unknown cause. So the zero of these shifts is unsure by about that much, and those from the blank were mostly more negative than the measured ones. This layer's mean shift is negative from the blank and positive from the stack with no layer, so the calculation doesn't show which way it moves a threshold.", "threshold_shift_of_all_cells_V": {"mean": -0.212, "standard_error": 0.07, "cells": 126, "mean_from_the_stack_with_no_layer": 0.197}, "r2SCAN": {"vacuum_step_hafnia_less_silica_eV": -2.041, "slab_gap_eV": 2.161, "highest_filled_state_shares": {"O": 0.96, "Si": 0.03, "Hf": 0.0, "In": 0.01}, "lowest_empty_state_shares": {"O": 0.56, "Si": 0.05, "Hf": 0.02, "In": 0.37}, "threshold_shift_V": 0.237, "largest_force_left_eV_per_angstrom": 0.094, "dopants": {"In": {"effective_coordination_number": 4.56, "oxygen_bond_angstrom": 2.123, "share_of_its_oxygens_on_Si": 0.62, "share_of_its_oxygens_on_Hf": 0.35}}, "Si_O_Si_bridges": 37, "oxygens_on_one_Si": 22, "O_O_bonds": 0}, "structure_from_the_learned_potentials": {"cell_angstrom": [10.5, 10.5, 30.0], "elements": "O O Si O O O O O O Si Si O Si Si Si O O O Si O O O Si O O O Si Si O O Si O O O Si O Si O O Si O O O O O Si O Si O Si Si O O Si Si Si O O O O O Si O O O O Si Si O O O O Hf Hf O Hf O O Hf O Hf O O Hf Hf O Hf O Hf O O O O O O Hf O O O O O Hf O Hf O O Hf Hf O O Hf O O O O O O O O O Hf O O O O Hf O O Hf Hf Hf O O Hf O Hf Hf O O O O O Hf O O O In In O O O O In O In O In O O In In In O O In O O O O O O In In In", "tags": "100001000111110101000100000111101001000111011101100111001001000100101010111212121111222121222211111122111121212122212122121122121111222222221122111111111111111111111111111111", "positions_angstrom": [[5.248, 4.636, 10.079], [2.27, 1.735, 8.336], [4.449, 5.534, 6.138], [8.019, 7.15, 5.145], [8.524, 3.012, 6.37], [10.309, 5.244, 10.296], [5.318, 6.712, 5.397], [0.569, 9.319, 8.586], [6.514, 10.289, 7.636], [3.062, 0.774, 9.478], [0.001, 6.507, 15.949], [5.859, 8.862, 9.769], [8.01, 5.288, 12.049], [0.164, 0.265, 14.266], [6.81, 8.898, 8.453], [8.58, 4.413, 13.347], [5.598, 1.404, 5.773], [8.339, 9.019, 9.069], [6.651, 0.181, 6.038], [6.735, 7.722, 7.343], [9.37, 0.597, 7.789], [6.715, 0.992, 17.475], [8.494, 4.187, 7.482], [1.124, 5.967, 8.261], [9.398, 8.479, 6.836], [2.342, 7.92, 7.114], [1.857, 1.486, 6.748], [9.537, 3.84, 10.133], [2.073, 0.887, 10.778], [3.057, 1.634, 13.246], [4.998, 4.795, 11.656], [7.057, 4.287, 8.183], [5.594, 2.312, 14.342], [2.818, 5.676, 6.044], [5.484, 4.293, 8.528], [10.161, 2.684, 11.021], [4.62, 2.615, 6.27], [8.17, 0.663, 5.601], [8.886, 5.684, 7.066], [5.505, 9.229, 13.819], [3.091, 8.37, 20.596], [3.84, 9.1, 14.014], [1.88, 10.378, 6.516], [8.709, 6.738, 12.055], [8.087, 4.333, 10.741], [1.317, 5.484, 9.796], [4.791, 5.529, 7.733], [4.173, 2.741, 13.656], [5.746, 9.933, 12.334], [1.972, 9.331, 7.749], [1.638, 6.504, 6.794], [6.393, 5.26, 12.414], [0.496, 9.664, 13.006], [2.242, 5.936, 12.338], [9.27, 1.555, 6.466], [6.573, 7.714, 5.723], [1.717, 6.624, 10.941], [0.367, 1.914, 6.189], [4.869, 4.063, 5.538], [4.583, 0.728, 10.165], [4.868, 2.918, 7.872], [9.285, 6.987, 6.184], [3.149, 9.836, 8.741], [4.563, 3.339, 12.172], [9.59, 3.572, 8.51], [6.321, 9.27, 5.251], [4.978, 9.734, 10.849], [9.541, 9.507, 8.092], [1.406, 10.456, 15.269], [3.066, 2.214, 5.951], [2.26, 4.208, 10.038], [0.346, 6.641, 5.793], [5.007, 4.649, 20.696], [8.328, 4.4, 20.694], [10.32, 0.512, 21.148], [3.134, 0.744, 23.317], [6.398, 0.558, 21.154], [8.384, 9.836, 22.839], [4.803, 9.675, 20.688], [6.633, 7.431, 24.852], [10.184, 1.71, 19.501], [8.419, 3.024, 18.825], [10.258, 8.474, 20.932], [6.579, 1.711, 19.476], [10.134, 5.992, 23.329], [3.13, 4.618, 24.802], [8.387, 3.327, 24.425], [2.923, 2.578, 17.223], [4.885, 8.579, 24.423], [4.802, 0.501, 19.037], [1.385, 7.108, 23.036], [4.883, 1.863, 23.032], [4.884, 7.11, 23.034], [3.132, 9.868, 24.785], [0.716, 5.049, 15.554], [8.459, 9.53, 20.752], [9.344, 6.92, 14.842], [1.574, 0.44, 19.089], [10.126, 0.903, 17.578], [6.63, 8.541, 20.83], [10.132, 7.43, 24.851], [3.134, 5.991, 23.329], [6.986, 5.199, 15.993], [1.286, 4.59, 20.719], [6.648, 7.917, 17.24], [10.073, 5.827, 21.06], [6.633, 5.994, 23.326], [3.159, 1.846, 18.979], [10.138, 2.178, 24.845], [4.681, 3.048, 19.514], [8.384, 8.582, 24.424], [3.144, 5.265, 21.243], [8.389, 4.586, 22.846], [1.388, 1.862, 23.027], [1.38, 9.834, 22.838], [6.652, 5.836, 21.18], [6.636, 9.874, 24.795], [3.154, 0.468, 21.176], [4.889, 9.835, 22.839], [10.139, 4.62, 24.803], [1.483, 9.618, 20.692], [3.134, 2.174, 24.852], [8.733, 3.047, 15.712], [3.281, 8.988, 17.116], [4.88, 4.584, 22.846], [4.883, 3.327, 24.427], [9.786, 6.199, 17.371], [6.634, 4.621, 24.797], [3.191, 7.361, 18.654], [6.623, 7.239, 19.244], [10.177, 7.075, 19.372], [9.207, 10.403, 14.86], [8.383, 7.111, 23.034], [10.136, 0.743, 23.319], [6.634, 2.181, 24.848], [1.384, 8.578, 24.423], [6.634, 0.745, 23.32], [3.136, 7.428, 24.855], [10.133, 9.872, 24.794], [8.385, 1.862, 23.032], [8.371, 0.643, 19.608], [10.011, 3.307, 20.836], [1.387, 3.327, 24.425], [1.384, 4.583, 22.844], [3.604, 9.014, 11.257], [1.424, 4.53, 12.733], [10.392, 3.705, 14.1], [10.229, 7.696, 12.98], [3.218, 6.327, 16.783], [3.554, 3.962, 14.518], [1.748, 7.017, 13.491], [6.716, 3.272, 20.844], [2.776, 4.374, 16.312], [1.169, 8.411, 18.783], [7.256, 7.2, 15.438], [4.956, 8.496, 18.957], [2.611, 10.196, 12.572], [8.085, 5.661, 19.099], [6.029, 9.995, 15.154], [1.157, 9.903, 17.208], [5.415, 9.761, 17.134], [8.432, 4.487, 17.325], [1.622, 2.944, 19.675], [3.848, 5.817, 12.187], [6.992, 3.708, 14.547], [0.915, 7.82, 16.08], [8.51, 8.241, 19.154], [6.156, 7.74, 13.862], [0.293, 1.774, 13.666], [1.52, 5.948, 19.233], [4.835, 6.016, 19.2], [1.669, 2.785, 11.472], [2.843, 7.859, 15.297], [8.43, 1.011, 16.383]]}, "structure_after_r2SCAN": {"cell_angstrom": [10.5, 10.5, 30.0], "elements": "O O Si O O O O O O Si Si O Si Si Si O O O Si O O O Si O O O Si Si O O Si O O O Si O Si O O Si O O O O O Si O Si O Si Si O O Si Si Si O O O O O Si O O O O Si Si O O O O Hf Hf O Hf O O Hf O Hf O O Hf Hf O Hf O Hf O O O O O O Hf O O O O O Hf O Hf O O Hf Hf O O Hf O O O O O O O O O Hf O O O O Hf O O Hf Hf Hf O O Hf O Hf Hf O O O O O Hf O O O In In O O O O In O In O In O O In In In O O In O O O O O O In In In", "tags": "100001000111110101000100000111101001000111011101100111001001000100101010111212121111222121222211111122111121212122212122121122121111222222221122111111111111111111111111111111", "positions_angstrom": [[5.258, 4.656, 10.065], [2.27, 1.735, 8.336], [4.449, 5.534, 6.138], [8.019, 7.15, 5.145], [8.524, 3.012, 6.37], [10.287, 5.255, 10.289], [5.318, 6.712, 5.397], [0.569, 9.319, 8.586], [6.514, 10.289, 7.636], [3.076, 0.776, 9.459], [0.002, 6.436, 15.782], [5.837, 8.845, 9.741], [7.962, 5.24, 11.968], [0.102, 0.09, 14.054], [6.81, 8.898, 8.453], [8.591, 4.419, 13.249], [5.598, 1.404, 5.773], [8.337, 9.022, 9.068], [6.651, 0.181, 6.038], [6.735, 7.722, 7.343], [9.37, 0.597, 7.789], [6.66, 1.0, 17.252], [8.494, 4.187, 7.482], [1.124, 5.967, 8.261], [9.398, 8.479, 6.836], [2.342, 7.92, 7.114], [1.857, 1.486, 6.748], [9.55, 3.827, 10.126], [2.109, 0.906, 10.77], [3.017, 1.616, 13.283], [4.923, 4.76, 11.615], [7.057, 4.287, 8.183], [5.694, 2.178, 13.988], [2.818, 5.676, 6.044], [5.484, 4.293, 8.528], [10.244, 2.741, 11.055], [4.62, 2.615, 6.27], [8.17, 0.663, 5.601], [8.886, 5.684, 7.066], [5.572, 9.218, 13.688], [3.058, 8.363, 20.373], [3.921, 9.11, 13.946], [1.88, 10.378, 6.516], [8.572, 6.725, 11.919], [8.071, 4.259, 10.688], [1.293, 5.524, 9.793], [4.791, 5.529, 7.733], [4.206, 2.673, 13.549], [5.792, 9.967, 12.238], [1.972, 9.331, 7.749], [1.638, 6.504, 6.794], [6.345, 5.086, 12.408], [0.413, 9.584, 12.729], [2.24, 5.929, 12.325], [9.27, 1.555, 6.466], [6.573, 7.714, 5.723], [1.632, 6.659, 10.973], [0.367, 1.914, 6.189], [4.869, 4.063, 5.538], [4.603, 0.746, 10.113], [4.868, 2.918, 7.872], [9.285, 6.987, 6.184], [3.149, 9.836, 8.741], [4.339, 3.312, 12.02], [9.59, 3.572, 8.51], [6.321, 9.27, 5.251], [4.982, 9.755, 10.799], [9.541, 9.507, 8.092], [1.421, 10.188, 14.954], [3.066, 2.214, 5.951], [2.298, 4.302, 10.028], [0.346, 6.641, 5.793], [4.963, 4.616, 20.45], [8.28, 4.373, 20.447], [10.278, 0.491, 20.893], [3.093, 0.719, 23.068], [6.367, 0.537, 20.912], [8.343, 9.811, 22.589], [4.772, 9.649, 20.453], [6.592, 7.406, 24.602], [10.128, 1.681, 19.235], [8.379, 2.968, 18.599], [10.228, 8.444, 20.724], [6.55, 1.692, 19.239], [10.093, 5.967, 23.079], [3.089, 4.592, 24.552], [8.346, 3.302, 24.175], [2.846, 2.534, 16.98], [4.844, 8.554, 24.173], [4.768, 0.467, 18.804], [1.344, 7.083, 22.786], [4.842, 1.837, 22.782], [4.843, 7.085, 22.784], [3.091, 9.843, 24.536], [0.706, 4.963, 15.418], [8.427, 9.488, 20.515], [9.39, 6.868, 14.645], [1.512, 0.43, 18.84], [10.076, 0.864, 17.286], [6.594, 8.518, 20.594], [10.091, 7.405, 24.602], [3.093, 5.966, 23.079], [6.971, 5.197, 15.793], [1.249, 4.557, 20.475], [6.638, 7.909, 17.036], [10.023, 5.796, 20.8], [6.592, 5.969, 23.076], [3.118, 1.81, 18.734], [10.097, 2.152, 24.595], [4.642, 3.02, 19.266], [8.343, 8.556, 24.174], [3.103, 5.244, 20.996], [8.348, 4.561, 22.596], [1.347, 1.836, 22.777], [1.338, 9.808, 22.588], [6.605, 5.811, 20.942], [6.595, 9.848, 24.545], [3.114, 0.458, 20.928], [4.848, 9.809, 22.59], [10.098, 4.595, 24.553], [1.442, 9.61, 20.457], [3.093, 2.149, 24.602], [8.662, 2.966, 15.497], [3.24, 9.0, 16.958], [4.838, 4.559, 22.596], [4.842, 3.302, 24.177], [9.729, 6.133, 17.18], [6.593, 4.595, 24.547], [3.166, 7.336, 18.442], [6.591, 7.2, 19.017], [10.182, 7.07, 19.148], [9.2, 10.162, 14.73], [8.342, 7.086, 22.784], [10.095, 0.717, 23.069], [6.593, 2.155, 24.598], [1.343, 8.552, 24.173], [6.593, 0.72, 23.07], [3.095, 7.403, 24.605], [10.092, 9.846, 24.544], [8.344, 1.836, 22.782], [8.338, 0.581, 19.351], [9.972, 3.277, 20.565], [1.346, 3.301, 24.175], [1.343, 4.557, 22.594], [3.61, 9.039, 11.234], [1.485, 4.502, 12.737], [10.333, 3.584, 13.97], [10.21, 7.607, 12.736], [3.235, 6.318, 16.587], [3.856, 3.948, 14.493], [1.737, 7.01, 13.458], [6.677, 3.242, 20.611], [2.763, 4.37, 16.126], [1.138, 8.41, 18.6], [7.321, 7.199, 15.255], [4.928, 8.457, 18.737], [2.588, 10.185, 12.566], [7.943, 5.573, 18.832], [6.148, 9.974, 15.015], [1.108, 9.873, 16.973], [5.377, 9.736, 16.941], [8.395, 4.42, 17.093], [1.613, 2.917, 19.457], [3.844, 5.849, 12.146], [6.906, 3.72, 14.363], [0.912, 7.73, 16.021], [8.487, 8.174, 18.941], [6.207, 7.727, 13.681], [0.216, 1.639, 13.608], [1.492, 5.915, 18.989], [4.785, 5.988, 18.976], [1.791, 2.824, 11.412], [2.814, 7.88, 15.149], [8.335, 0.916, 16.1]]}, "run_times": ["melt and quench of 2 cells with the learned potential PET-MAD, 64 runs (174 atoms): 3,226 to 5,689 s each on 4 vCPUs (AMD EPYC, Intel Xeon).", "r²SCAN relaxation, 127 runs (174 atoms): 132 to 1,174 s each on 16 vCPUs (AMD EPYC, Intel Xeon).", "HSE06 single point, 4 runs (174 atoms): 539 to 1,012 s each on 16 vCPUs (AMD EPYC, Intel Xeon)."]}